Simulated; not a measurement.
{"material": "amorphous Ge₁₆Te₅₀S₃₄", "nominal_atomic_percent": {"Ge": 16.0, "S": 34.0, "Te": 50.0}, "how_its_cells_were_made": "A learned potential (a NEP) cooled 6 melts of about 100 atoms (starting temperature 1200 K) at 0.7 K/ps, under 0.3 GPa, and another, PET-MAD, annealed them. VASP, in r²SCAN+rVV10 without spin, then relaxed each glass's atoms and volume at 0 K. The melts were cooled under a load, which was chosen to bring six trial glasses near their measured densities. So fast a quench leaves more disorder than a real glass has, and the composition may really crystallise or unmix.", "caution": "Some of these results are doubtful; see the notes after them.", "cell": "Number 2 of 6. One cell's values scatter about the glass's.", "atoms_in_the_cell": {"Ge": 16, "S": 34, "Te": 50}, "structure": {"method": "A learned potential's quench, last relaxed in r²SCAN+rVV10 by our DFT code.", "cubic_cell_side_angstrom": 14.662, "positions_angstrom": {"Ge": [[3.0, 14.57, 6.96], [2.06, 2.75, 0.15], [11.43, 0.13, 5.93], [3.13, 3.85, 3.38], [7.93, 2.92, 5.88], [14.62, 14.48, 4.92], [0.92, 6.06, 4.92], [11.97, 0.42, 10.77], [0.07, 14.48, 11.49], [3.15, 10.61, 1.97], [2.09, 14.18, 13.48], [14.61, 11.77, 2.78], [12.14, 0.36, 2.63], [1.11, 8.93, 4.34], [10.34, 1.76, 8.11], [5.16, 2.04, 5.57]], "S": [[11.96, 2.18, 6.63], [11.55, 1.59, 0.88], [1.37, 3.76, 2.06], [4.19, 1.71, 7.55], [13.95, 10.21, 4.25], [8.42, 2.82, 8.07], [13.66, 4.94, 5.05], [8.54, 0.66, 13.56], [13.7, 14.3, 9.53], [10.33, 0.3, 3.99], [13.77, 1.45, 3.67], [2.05, 0.83, 11.63], [1.05, 7.16, 2.98], [1.32, 13.22, 3.76], [12.91, 4.78, 0.19], [10.07, 14.24, 7.62], [11.06, 2.34, 10.13], [7.08, 0.94, 5.19], [3.02, 10.06, 4.16], [13.1, 0.85, 12.62], [1.27, 4.01, 13.24], [6.02, 4.08, 5.85], [4.15, 13.57, 5.31], [9.53, 3.97, 4.81], [4.68, 5.35, 2.73], [1.12, 0.99, 6.39], [10.27, 13.64, 11.0], [13.0, 13.23, 5.81], [1.14, 7.83, 6.29], [0.6, 12.67, 12.7], [1.19, 0.67, 0.5], [3.88, 1.77, 3.77], [2.55, 4.62, 5.38], [1.1, 10.79, 1.12]], "Te": [[5.41, 11.88, 6.64], [6.82, 11.9, 10.88], [7.71, 7.77, 5.98], [8.54, 12.19, 4.02], [5.68, 5.1, 9.74], [11.65, 10.49, 12.52], [4.41, 12.91, 1.93], [3.39, 4.24, 11.37], [12.72, 5.79, 8.41], [2.95, 12.95, 8.99], [10.39, 6.07, 11.73], [3.15, 10.45, 11.53], [8.36, 8.31, 9.95], [4.28, 8.98, 0.26], [1.87, 6.19, 10.14], [10.19, 13.44, 13.4], [5.63, 1.35, 11.61], [7.68, 8.43, 1.92], [4.6, 9.32, 8.41], [12.87, 10.56, 8.57], [6.0, 14.13, 9.54], [2.37, 7.03, 14.33], [4.5, 8.02, 10.95], [12.49, 12.65, 1.6], [6.29, 10.62, 4.36], [7.23, 3.6, 11.47], [8.85, 7.42, 14.13], [12.13, 4.11, 12.69], [12.91, 9.06, 14.47], [12.18, 6.85, 5.23], [11.35, 3.86, 1.83], [8.9, 9.98, 13.05], [5.4, 4.8, 0.46], [4.46, 13.19, 13.89], [7.91, 0.52, 1.22], [11.85, 7.17, 2.46], [0.84, 9.68, 10.24], [0.98, 11.16, 7.76], [9.0, 10.78, 8.77], [0.18, 7.63, 12.68], [8.49, 4.23, 1.01], [4.63, 2.16, 0.22], [10.16, 9.32, 2.93], [0.01, 4.17, 9.4], [9.02, 6.46, 8.01], [8.29, 5.65, 3.45], [5.01, 7.37, 6.56], [12.23, 7.79, 10.31], [10.88, 10.05, 6.75], [8.36, 12.38, 1.27]]}}, "density": {"method": "The volume that VASP's r²SCAN+rVV10 gave after the learned potential's quench.", "known_error": "It was about 4% under the measured density in 32 chalcogenide glasses and films.", "g_per_cm3": 4.55}, "thermal_conductivity": {"method": "Calculated by the harmonic theory of Allen and Feldman, in r²SCAN+rVV10 without spin, by our plane-wave PAW DFT code. That relaxed the cell's atoms again at its volume, to 0.003 eV/Å, and found its force constants by perturbation theory, at 300 eV and Γ. They were interpolated to 4×4×4 wavevectors. The long-ranged forces of the Born charges are left out in this cell, and the levels there are smeared by 0.05 eV. A mode's diffusivity sums its couplings to the others by the heat flux, and we gave that sum's delta function a Gaussian's standard deviation of 0.38 meV, which is four spacings of the lower half of the modes. The modes have Bose–Einstein statistics, and the structure is frozen at every temperature. Anharmonicity, the long free paths of sound waves, any electrons' heat and a film's interfaces are left out.", "known_error": "It usually reads low, and it failed its check on changes. For about 35 chalcogenide glasses and films at room temperature, it gave a median of about 0.75 of the measured value, and 0.6 to 1.15 for eight in ten. Most bulk selenides read about 0.7, as did Ge₂Sb₂Te₅, the best-measured film, while one laboratory's films and two Te-rich glasses mostly read high. It followed the changes among bulk Ge–Ga–Se glasses, but among like tellurides it did worse than assuming none. Other temperatures are unchecked, and many such glasses soften or crystallise below 600 K.", "at_300_k_w_per_m_k": 0.144, "along_x_y_and_z_at_300_k_w_per_m_k": [0.151, 0.139, 0.141], "by_temperature_w_per_m_k": {"100 K": 0.131, "150 K": 0.138, "200 K": 0.141, "250 K": 0.143, "300 K": 0.144, "400 K": 0.144, "500 K": 0.145, "600 K": 0.145}, "notes_on_the_results": {"cautions": ["Its response to a field was very uneven, or off by over 10% by the program's estimate, so it was run again without the field."]}}, "notes_on_the_results": {"caution": ["Some or all of this glass's cells have partly unmixed, into domains about as wide as a cell. So the values can depend on the cell's size, and needn't be a uniform glass's. "]}, "run_times": ["r²SCAN+rVV10 relaxation, perturbation theory with a field and Allen–Feldman sums in our DFT code (100 atoms): 779 s on 16 vCPUs (AMD EPYC).", "r²SCAN+rVV10 relaxation, perturbation theory and Allen–Feldman sums in our DFT code (100 atoms): 746 s on 16 vCPUs (AMD EPYC)."]}